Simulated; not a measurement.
{"formula": "Gd3WO6(BO3)", "space_group": "P6_3", "property": "electronic permittivity and Born charges", "method": {"name": "HSE06 perturbation theory, with the ions held, on the structure from r²SCAN, in its magnetic order and averaged over that order's domains", "program": "dft", "known_error": "In our tests of HSE06 on 15 magnetic insulators, beside four in which it gave no value or didn't finish, the electronic permittivity was typically 6% from the measured one, and no crystal's mean error was much over 10%, except in two compounds of Eu, whose values were 20 and 51% too high."}, "notes": ["The indices and the reflectance, at normal incidence, hold well below the gap and above the vibrations, and the polarisability is by Clausius and Mossotti's relation. A single permittivity is a mean over directions, and the single index and the reflectance follow from the mean electronic permittivity. The principal indices are listed lowest first, and the birefringence is their spread.", "Tensors have x along a and y in the plane of a and b, and a Born tensor is that of the atom at its site's listed position, with a row for each direction of the field. An element's sites are numbered in the structure's order.", "The structure's stability wasn't tested in HSE06.", "The values leave out spin–orbit coupling.", "The remaining notes are on the crystal's structure and ground state.", "In a wide-gap oxide of Ti, V, Nb, Ta, Mo or W, the gap in r²SCAN is typically 0 to 15% below the measured edge of absorption, by our tests.", "r²SCAN can choose the wrong magnetic order, or give one to a crystal that really has none."], "caution": "The crystal's structure or ground state is in some doubt; see the notes after the results.", "structure": {"cell": {"a": 8.555, "c": 5.414}, "sites": [["Gd", "6c", 0.083, 0.3583, 0], ["W", "2b", "1/3", "2/3", 0.4585], ["B", "2a", 0, 0, 0.3376], ["O", "6c", 0.0507, 0.1793, 0.3465], ["O", "6c", 0.1353, 0.619, 0.2282], ["O", "6c", 0.1988, 0.7312, 0.6648]], "relaxed_in": "r²SCAN", "starting_structure": "a calculated one from the Materials Project"}, "values": {"electronic_permittivity": 3.99, "refractive_index": 2.0, "principal_refractive_indices": [1.992, 1.992, 2.012], "birefringence": 0.02, "reflectance_below_the_gap": 0.111, "electronic_polarisability_Å3_per_formula_unit": 20.5, "electronic_permittivity_tensor": [[3.97, 0, 0], [0, 3.97, 0], [0, 0, 4.05]], "born_charges_e": [{"site": "Gd", "mean": 4.05, "tensor": [[3.99, 0.39, -0.04], [0.42, 4.11, -0.07], [-0.18, 0.36, 4.06]]}, {"site": "W", "mean": 6.39, "tensor": [[5.89, 0.12, 0], [-0.12, 5.89, 0], [0, 0, 7.39]]}, {"site": "B", "mean": 2.22, "tensor": [[2.85, -0.07, 0], [0.07, 2.85, 0], [0, 0, 0.94]]}, {"site": "O1", "mean": -2.11, "tensor": [[-2.09, 0.19, -0.2], [0.03, -2.64, 0.29], [-0.24, 0.24, -1.6]]}, {"site": "O2", "mean": -2.37, "tensor": [[-2.61, -0.2, -0.55], [-0.13, -1.94, -0.38], [-0.65, -0.39, -2.55]]}, {"site": "O3", "mean": -2.44, "tensor": [[-3.08, 0.29, 0.92], [0.4, -1.57, -0.98], [0.86, -0.78, -2.68]]}]}, "ground_state": {"method": "r²SCAN", "program": "dft", "energy_above_hull_meV_per_atom": 0, "magnetic_order": "ferrimagnetic", "kind_of_order_is_decided_in_this_method": false}, "notes_on_the_results": {"notes": ["The remaining notes are on the crystal's structure and ground state.", "The magnetic order is undecided, since the lowest states are too close to rank with confidence.", "The gap depends on the order: in r²SCAN and on the same k-points, another state, with opposed spins and no net moment, has a gap that is 0.07 eV wider."]}, "run_times": {"this_property": ["HSE06 single point (28 atoms, 12 k-points, spin-polarised): 78 s on 16 vCPUs (AMD EPYC).", "HSE06 DFPT permittivity and Born charges with their ground state (28 atoms, 12 k-points, further k-points of its own for the field's response, spin-polarised): 8.0 min on 32 vCPUs (AMD EPYC).", "Together these used 4.6 vCPU-hours."]}}